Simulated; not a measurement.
{"step": "CH3CH2CH2CH* → CH3CH2CH2C* + H*", "face": "tetragonal WSi₂(112)", "about": "Part of a network of reactions for the thermal atomic layer deposition of WSi2 on itself. The slab was cut from the crystal at rev-vdW-DF2's lattice (a = 3.226, c = 7.858 Å), and is 8.4 Å thick, with its lowest 57% of atoms held and Si outermost. In rev-vdW-DF2 it had the lowest surface energy of 19 endings of 9 low-index faces that aren't polar, each in its smallest cell, at chemical potentials midway between those of the film's equilibria with its two neighbouring solids. In rev-vdW-DF2's tests of this slab with Cl, CO and an adatom, a finer k-mesh than the energies' moved an energy of adsorption by up to 0.005 eV (0.3%), a wider cell (where the site was the same) by 0.04 eV (2.4%), and more held layers by 0.09 eV (5.5%), where the percentages are of those energies' mean size. Its outer atoms shift off their symmetric places, in patterns that lie within 0.02 eV a cell of one another. The film is taken to be this form of the crystal, though it may grow in another, or be amorphous.", "method": "Plane-wave PAW DFT in our DFT code. rev-vdW-DF2 made the structures and vibrations, from starts that learned potentials proposed, and r²SCAN+rVV10, optB88-vdW and RPBE are single points on those structures. optB88-vdW is close kin to rev-vdW-DF2, so their agreement shows little, and RPBE has no dispersion, so it binds large fragments too weakly. A star marks what is adsorbed. Each fragment is alone in its cell on a clean face, where a film that grows is crowded and rough. Energies are electronic, with no zero-point energy unless they say so. The slab is W24Si60, with its lowest 48 atoms held, in a cell of 1.24 nm² by 27.5 Å, with a dipole correction. Its k-mesh is 2×2 shifted for structures and 3×3 for energies, which are extrapolated from a Gaussian smearing of 0.2 eV. Each energy had a search for lower electronic states. rev-vdW-DF2's also tested for a magnet, and the other methods have spin only where it found one. Wavenumbers are with the slab held still, so by the reduced mass the stretch of a bond to one of its atoms is too low, by up to about half where that atom is much the lighter. Reactants and products are each at their lowest found, and apart, from runs that aren't among those timed here. Atoms count as bonded within 1.22 times the sum of their covalent radii plus 0.1 Å, and hollows of different stacking aren't told apart.", "search": "The learned potential PET-MAD began 18 scans and 40 guesses with the bonds half made, and refined the lowest, which it also tried at 24 other places. Another learned potential climbed from 32 copies of the lowest tops. DFT tried 4 of the lowest paths, and a lower one may exist. Moves between sites and conformers are taken to be faster than the step. One calculator jumped between all these structures, which is the likely cause of any warning on its trajectory's energy.", "known_errors": ["Against 15 barriers of small molecules on Ru, Rh, Ir and NiAl, derived from measurements (three are those of functionals that match molecular beams, one of them RPBE), the mean absolute error was 0.41 eV (46% of the mean size) in rev-vdW-DF2, 0.50 (55%) in r²SCAN+rVV10, 0.35 (39%) in optB88-vdW and 0.16 (18%) in RPBE. On average rev-vdW-DF2 put the 7 from the gas 0.56 eV (77%) too low, the 5 splittings on the surface 0.29 eV (31%) too low and the 3 recombinations 0.28 eV (22%) too high. In rev-vdW-DF2, 29 differences between them of over 0.2 eV (0.87 on average) were 58% off, and 86% had the right sign. So rev-vdW-DF2 missed our pass mark (0.2 eV and 25%, with differences under 50% off and 85% right in sign). RPBE met it. Trends between faces are barely tested. No measured case had a halogen, a precursor or a large ligand, or was on Mo or a silicide.", "A random 162 steps were searched again on PET-MAD alone, about three times as hard and from another seed. In rev-vdW-DF2 its top was over 0.1 eV lower (about 14% of a typical barrier) in 24, and that much higher in 11. Only 10 of the lower ones were converged saddles that lead to the products, and those were at most 0.5 eV lower.", "As a test of the program alone, VASP made r²SCAN+rVV10 single points on the same structures for 1099 steps of smaller fragments without spin. Its barriers differed from our DFT code's by a mean 0.004 eV (0.6% of their mean size), and by at most 0.03."], "outcome": "The top is a saddle that was converged on DFT's forces, with a negative curvature along its mode. DFT relaxations from its two sides gave the structures before and after it. Those could stop at 0.05 eV/Å, so either may be a shelf and no true minimum.", "top_above_the_reactants_eV": {"rev-vdW-DF2": 0.71, "r²SCAN+rVV10": 0.81, "optB88-vdW": 0.75, "RPBE": 0.8, "range": "0.10 eV, 13% of their mean size (0.10 eV without RPBE)"}, "reaction_energy_eV": {"rev-vdW-DF2": -0.38, "r²SCAN+rVV10": -0.41, "optB88-vdW": -0.4, "RPBE": -0.24, "range": "0.17 eV, 48% of their mean size (0.03 eV without RPBE)", "signs": "agree"}, "rates": {"about": "By transition-state theory, at kT/h over the highest in free energy of the top and the two sides, with no tunnelling, diffusion or count of equivalent paths. Where two fragments meet, a constant is per site, and is to be multiplied by both coverages. The adsorbate's atoms vibrate harmonically on a rigid slab, with imaginary modes and those under 50 cm⁻¹ raised to that, which understates the entropy of what is loosely bound.", "°C": [200, 300, 400], "forward": {"rev-vdW-DF2_zero_point_change_to_the_top_eV": -0.15, "rev-vdW-DF2_prefactor_over_the_top_at_300_°C_per_s": "8.5e+12", "log10_rate_constant_per_s": {"rev-vdW-DF2": [6.8, 8.0, 8.8], "r²SCAN+rVV10": [5.8, 7.1, 8.0], "optB88-vdW": [6.4, 7.6, 8.4], "RPBE": [5.8, 7.1, 8.1], "range": [1.0, 0.9, 0.8], "range_without_RPBE": [1.0, 0.9, 0.8]}}, "backward": {"rev-vdW-DF2_zero_point_change_to_the_top_eV": -0.05, "rev-vdW-DF2_prefactor_over_the_top_at_300_°C_per_s": "1.2e+13", "log10_rate_constant_per_s": {"rev-vdW-DF2": [2.0, 4.0, 5.3], "r²SCAN+rVV10": [0.6, 2.8, 4.4], "optB88-vdW": [1.3, 3.4, 4.9], "RPBE": [2.4, 4.3, 5.7], "range": [1.8, 1.5, 1.3], "range_without_RPBE": [1.4, 1.2, 0.9]}}}, "in_rev-vdW-DF2": {"apart": {"CH3CH2CH2CH*": "C to 2 Si", "CH3CH2CH2C*": "C to 2 Si and 1 W", "H*": "H to 1 Si"}, "along_the_path": {"before": {"eV_against_the_top_on_the_structures_mesh": -0.28, "parting_C1–H2_Å": 1.16, "bonded": "C to 2 Si and 1 W; H to 1 W"}, "top": {"eV_against_the_top_on_the_structures_mesh": 0.0, "parting_C1–H2_Å": 1.63, "bonded": "C to 2 Si and 1 W; H to 1 W"}, "after": {"eV_against_the_top_on_the_structures_mesh": -0.42, "parting_C1–H2_Å": 2.6, "bonded": "C to 2 Si and 1 W; H to 1 Si and 1 W"}}, "at_the_top": {"bonds_to_the_slab_Å": {"C1–Si(s)": [1.87, 1.9], "C1–W(s)": [2.35], "H2–W(s)": [1.78]}, "own_bonds_Å": {"C1–C3": 1.53, "C3–C6": 1.53, "C6–C9": 1.53}, "bader_charge_e": -1.57, "bader_charges_e": {"C1": -1.52, "C3": 0.07, "C6": 0.06, "C9": 0.03}, "work_function_eV": {"clean": 4.63, "with_it": 4.36}, "d_band_centre_of_the_bonded_atoms_when_clean_eV": -0.31, "largest_move_of_a_slab_atom_Å": 0.51, "wavenumbers_cm-1": "790i 53 65 91 187 191 245 261 442 496 543 612 732 866 879 1017 1050 1081 1088 1220 1257 1279 1326 1366 1418 1434 1449 1455 1758 2883 2903 2911 2940 2942 3001 3013", "structure_Å": "C1 0.00 0.00 0.65; H2 -0.41 -1.57 0.56; C3 -0.43 -0.05 2.12; H4 0.07 -0.89 2.62; H5 -1.52 -0.25 2.19; C6 -0.10 1.25 2.86; H7 0.99 1.43 2.80; H8 -0.57 2.10 2.33; C9 -0.56 1.23 4.31; H10 -0.31 2.17 4.82; H11 -0.08 0.40 4.86; H12 -1.65 1.08 4.38; W(s) -0.07 -1.47 -1.19; Si(s) -1.03 1.04 -0.51; Si(s) 1.81 0.07 0.09"}}, "run_times": ["a search for a fragment's poses with the learned potential PET-MAD (96 atoms): 609 s on 16 vCPUs (Intel Xeon).", "a search for a step's saddles with the learned potential PET-MAD (96 atoms): 2,317 s on 16 vCPUs (Intel Xeon).", "rev-vdW-DF2 search for a saddle and its ends in our DFT code, with the learned potential PET-MAD choosing the steps, 2 runs (96 atoms): 384 to 1,139 s each on 16 vCPUs (AMD EPYC, Intel Xeon).", "rev-vdW-DF2 relaxation of a slab in our DFT code (84 atoms): 26 s on 16 vCPUs (AMD EPYC).", "rev-vdW-DF2 single point on a slab in our DFT code, with a search for lower electronic states, 3 runs (84 to 96 atoms): 15 to 697 s each on 16 vCPUs (AMD EPYC, Intel Xeon).", "r²SCAN+rVV10 single point on a slab in our DFT code, with a search for lower electronic states, 2 runs (84 to 96 atoms): 90 to 157 s each on 16 vCPUs (AMD EPYC, Intel Xeon).", "optB88-vdW single point on a slab in our DFT code, with a search for lower electronic states, 2 runs (84 to 96 atoms): 30 to 39 s each on 16 vCPUs (AMD EPYC).", "RPBE single point on a slab in our DFT code, with a search for lower electronic states, 2 runs (84 to 96 atoms): 39 to 64 s each on 16 vCPUs (AMD EPYC, Intel Xeon).", "searches for saddles and their ends with a learned potential, and not DFT (96 atoms): 11 s on one shared H100.", "rev-vdW-DF2 force constants of an adsorbate by finite differences in our DFT code, 2 runs (96 atoms): 739 to 1,125 s each on 16 vCPUs (Intel Xeon)."]}